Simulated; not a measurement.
{"material": "amorphous SiO₂/largely crystalline HfO₂ with an oxide layer of 75% Th and 25% Ba", "family": "dipole layers between amorphous silica and largely crystalline hafnia", "design": {"dopant": "Th", "codopant": "Ba", "share": 25}, "added_cations_1e14_per_cm2": {"Ba": 1.81, "Th": 5.44}, "method": "Learned potentials made this structure. NEP89 quenched the two films, and PET-MAD relaxed them, and then, with every mass set to 25 u, melted the middle of the stack at 5000 K, held it at 3200 K for 4.5 ps, cooled it to 1400 K in 9 ps and then to 100 K, and relaxed it. r²SCAN at 500 eV (PAW, Γ point, dipole correction) then relaxed it for up to 12 steps, towards 0.12 eV/Å. Atoms tagged 0 stayed where the potentials put them, and those tagged 2 moved as one body. The undoped stacks' and crystalline oxides' values were calculated beforehand in the DFT code, with the same PAW files. A threshold shift is the vacuum step of a blank, which is the same stack with a layer of HfO₂, less this stack's.", "check_against_measurements": "This method missed its check: for six elements, differences between mean shifts were 0.32 V off, where 0.25 was allowed and predicting no change gives 0.44. That supports a large change's direction, and not its size. The other quantities are unchecked. No measured shift was compared for Ba. No measured shift was compared for Th.", "limits": "There is no silicon channel, gate metal or fixed charge, and the layer was put at the interface by hand. The potentials have no explicit long-range electrostatics. PET-MAD's energies favour large dipoles more than r²SCAN's do, so it probably exaggerates differences between layers. The slab's free faces can set its gap. The melt's height is fixed by an assumed volume for each oxide, which the added thickness mostly repeats.", "note": "This is one small glass. Its step scatters from glass to glass by 0.6 to 1.2 V, depending on the layer, so only the mean of many is a prediction. A state's shares are as the DFT code divides it among the atoms, and another division would give other shares.", "zero_of_the_shifts": "The blank only adds HfO₂ to HfO₂, which should shift nothing, yet its vacuum step lies 0.26 ± 0.05 V from that of the stack with no layer, for an unknown cause. So the zero of these shifts is unsure by about that much, and those from the blank were mostly more negative than the measured ones.", "threshold_shift_of_all_cells_V": {"mean": -0.793, "standard_error": 0.072, "cells": 128, "mean_from_the_stack_with_no_layer": -0.529}, "r2SCAN": {"vacuum_step_hafnia_less_silica_eV": -0.708, "slab_gap_eV": 4.361, "highest_filled_state_shares": {"O": 0.95, "Si": 0.0, "Hf": 0.04, "Th": 0.0, "Ba": 0.0}, "lowest_empty_state_shares": {"O": 0.58, "Si": 0.04, "Hf": 0.09, "Th": 0.21, "Ba": 0.08}, "threshold_shift_V": -0.816, "largest_force_left_eV_per_angstrom": 0.102, "dopants": {"Ba": {"effective_coordination_number": 5.78, "oxygen_bond_angstrom": 2.677, "share_of_its_oxygens_on_Si": 0.75, "share_of_its_oxygens_on_Hf": 0.33}, "Th": {"effective_coordination_number": 5.82, "oxygen_bond_angstrom": 2.347, "share_of_its_oxygens_on_Si": 0.41, "share_of_its_oxygens_on_Hf": 0.59}}, "Si_O_Si_bridges": 40, "oxygens_on_one_Si": 16, "O_O_bonds": 0}, "structure_from_the_learned_potentials": {"cell_angstrom": [10.5, 10.5, 30.0], "elements": "O Si Si O O O Si O O O O Si O Si Si O Si Si O O O Si Si O O O O O O O O O Si O O O Si Si O O O Si O O O O Si O Si O Si O O O O Si O O Si Si O O Si Si O O Si O Si O O O Hf O O Hf O O Hf O O O Hf Hf Hf O O Hf O O Hf O O Hf O O O Hf O O O O O O Hf Hf O O O O O O O O O O O Hf Hf O O O O O O Hf Hf O O Hf O O Hf Hf Hf O O O O Hf O Hf Hf Hf O O O Th Th Th O Th O Ba O O Th Th O O O Ba O O O O", "tags": "1101111001111010111110111011011110010100000000110000011001111100100100001221221122211221221112221111111221112112122212211121221222112222211112211111111111111111111111", "positions_angstrom": [[1.482, 2.307, 9.432], [2.046, 8.615, 9.488], [0.545, 3.571, 8.933], [0.948, 0.569, 11.406], [10.439, 4.387, 10.154], [4.187, 0.791, 15.832], [4.361, 4.765, 17.958], [4.433, 6.752, 5.346], [5.133, 9.379, 5.842], [1.136, 8.484, 10.812], [4.841, 5.507, 9.585], [9.657, 5.61, 10.865], [9.382, 1.529, 10.387], [8.955, 9.348, 6.982], [0.567, 4.775, 17.059], [5.259, 4.156, 5.402], [2.748, 3.413, 15.867], [0.989, 7.69, 12.222], [8.878, 6.417, 18.965], [7.526, 1.659, 8.543], [8.538, 5.092, 11.935], [8.358, 6.497, 8.236], [4.727, 0.828, 11.647], [1.801, 1.023, 18.786], [3.463, 3.411, 14.422], [4.256, 7.725, 7.783], [8.945, 6.54, 9.746], [1.9, 2.068, 16.166], [6.817, 6.023, 8.16], [5.416, 7.155, 19.398], [4.019, 3.592, 16.896], [0.073, 8.473, 13.308], [6.336, 0.744, 9.227], [9.848, 2.943, 7.958], [9.446, 10.3, 8.196], [2.57, 10.182, 9.545], [4.066, 5.213, 5.78], [2.049, 1.038, 10.303], [5.896, 3.523, 7.812], [5.955, 1.586, 5.887], [10.474, 4.151, 5.669], [6.244, 3.152, 6.266], [1.408, 8.662, 8.019], [2.59, 8.597, 5.779], [10.284, 9.016, 6.057], [8.441, 7.936, 7.556], [7.083, 4.236, 11.818], [10.329, 2.291, 12.913], [6.064, 0.06, 6.5], [7.864, 3.404, 6.08], [1.165, 8.214, 6.486], [2.559, 4.74, 5.332], [1.379, 4.453, 7.835], [7.431, 10.166, 9.838], [9.949, 6.006, 14.614], [1.242, 4.994, 6.284], [0.971, 6.608, 6.315], [2.835, 7.118, 9.606], [9.956, 1.11, 11.862], [8.626, 0.678, 9.259], [5.59, 1.462, 10.421], [6.941, 4.157, 10.17], [9.262, 3.897, 6.744], [3.867, 6.323, 8.573], [2.31, 7.382, 13.111], [5.434, 0.229, 8.0], [4.122, 8.143, 6.185], [0.257, 6.306, 11.775], [6.134, 4.733, 8.873], [9.126, 5.378, 7.386], [7.634, 10.082, 6.343], [3.843, 5.244, 7.379], [9.022, 10.372, 20.461], [5.523, 7.81, 22.851], [5.522, 0.033, 22.658], [2.577, 0.127, 16.965], [9.022, 7.81, 22.85], [7.274, 5.324, 24.612], [5.542, 5.416, 20.508], [9.566, 8.498, 15.726], [9.025, 0.033, 22.658], [0.272, 2.883, 24.662], [9.022, 4.031, 24.239], [8.991, 5.046, 20.537], [0.243, 2.477, 19.329], [3.772, 5.324, 24.613], [9.02, 2.559, 22.85], [8.678, 9.261, 14.038], [3.772, 8.132, 24.664], [7.272, 2.882, 24.668], [0.215, 7.706, 19.111], [1.652, 8.75, 17.887], [6.967, 8.097, 17.294], [9.024, 9.28, 24.241], [0.273, 8.132, 24.664], [0.273, 0.074, 24.615], [0.289, 1.211, 20.989], [2.013, 5.183, 20.497], [7.326, 6.496, 21.002], [4.105, 9.244, 17.302], [9.13, 3.718, 19.003], [2.03, 6.721, 19.268], [0.177, 6.433, 20.897], [0.271, 5.324, 24.613], [2.023, 4.03, 24.239], [5.461, 0.032, 20.556], [7.118, 9.272, 20.568], [7.251, 1.238, 20.944], [7.272, 0.073, 24.615], [9.15, 1.195, 18.952], [3.778, 4.43, 19.483], [9.024, 5.284, 22.655], [5.841, 0.674, 18.705], [2.023, 0.033, 22.658], [5.523, 5.284, 22.656], [5.523, 2.559, 22.852], [7.578, 0.078, 14.951], [5.523, 4.03, 24.239], [7.272, 6.695, 23.139], [3.786, 1.192, 21.041], [3.732, 6.225, 21.158], [0.396, 3.869, 20.809], [2.023, 2.558, 22.85], [7.114, 4.038, 20.597], [3.773, 2.883, 24.665], [3.772, 1.444, 23.141], [2.1, 10.477, 20.526], [7.273, 8.132, 24.666], [2.022, 5.284, 22.656], [2.023, 9.28, 24.24], [6.664, 2.186, 16.486], [3.737, 9.295, 20.099], [0.272, 6.694, 23.138], [5.523, 9.28, 24.241], [0.271, 1.444, 23.14], [2.022, 7.81, 22.848], [3.772, 0.074, 24.616], [5.946, 4.68, 18.354], [1.229, 4.126, 18.405], [3.613, 7.808, 18.585], [5.083, 1.517, 13.062], [7.272, 1.444, 23.141], [3.772, 6.695, 23.138], [7.375, 7.777, 19.265], [9.031, 10.484, 12.475], [7.435, 4.695, 15.059], [5.806, 4.858, 12.55], [5.742, 3.067, 14.5], [9.375, 3.919, 14.19], [8.192, 6.638, 16.041], [3.265, 1.545, 11.234], [1.116, 7.648, 15.335], [9.061, 8.965, 18.976], [2.375, 1.056, 13.695], [7.405, 7.763, 14.195], [0.508, 9.198, 20.507], [7.194, 2.614, 18.754], [6.069, 10.368, 16.511], [7.521, 3.005, 12.809], [3.904, 6.189, 17.361], [4.621, 9.753, 11.786], [4.862, 7.342, 12.39], [0.212, 6.381, 17.208], [9.835, 3.94, 16.428], [1.746, 9.766, 15.409], [1.762, 4.739, 15.907]]}, "structure_after_r2SCAN": {"cell_angstrom": [10.5, 10.5, 30.0], "elements": "O Si Si O O O Si O O O O Si O Si Si O Si Si O O O Si Si O O O O O O O O O Si O O O Si Si O O O Si O O O O Si O Si O Si O O O O Si O O Si Si O O Si Si O O Si O Si O O O Hf O O Hf O O Hf O O O Hf Hf Hf O O Hf O O Hf O O Hf O O O Hf O O O O O O Hf Hf O O O O O O O O O O O Hf Hf O O O O O O Hf Hf O O Hf O O Hf Hf Hf O O O O Hf O Hf Hf Hf O O O Th Th Th O Th O Ba O O Th Th O O O Ba O O O O", "tags": "1101111001111010111110111011011110010100000000110000011001111100100100001221221122211221221112221111111221112112122212211121221222112222211112211111111111111111111111", "positions_angstrom": [[1.46, 2.295, 9.405], [1.994, 8.592, 9.503], [0.545, 3.571, 8.933], [0.884, 0.64, 11.428], [10.451, 4.415, 10.145], [3.93, 1.158, 15.77], [4.056, 5.181, 17.9], [4.433, 6.752, 5.346], [5.133, 9.379, 5.842], [1.005, 8.469, 10.767], [4.838, 5.502, 9.573], [9.664, 5.634, 10.856], [9.372, 1.611, 10.329], [8.955, 9.348, 6.982], [0.349, 5.127, 17.006], [5.259, 4.156, 5.402], [2.546, 3.782, 15.788], [0.792, 7.791, 12.231], [8.54, 6.849, 18.849], [7.516, 1.662, 8.506], [8.496, 5.168, 11.895], [8.358, 6.497, 8.236], [4.699, 0.928, 11.636], [1.437, 1.442, 18.682], [3.342, 3.798, 14.386], [4.256, 7.725, 7.783], [8.975, 6.574, 9.732], [1.659, 2.454, 16.042], [6.817, 6.023, 8.16], [5.076, 7.607, 19.329], [3.735, 3.949, 16.902], [-0.269, 8.556, 13.18], [6.33, 0.766, 9.227], [9.848, 2.943, 7.958], [9.446, 10.3, 8.196], [2.525, 10.149, 9.6], [4.066, 5.213, 5.78], [1.996, 1.029, 10.296], [5.896, 3.523, 7.812], [5.955, 1.586, 5.887], [10.474, 4.151, 5.669], [6.244, 3.152, 6.266], [1.408, 8.662, 8.019], [2.59, 8.597, 5.779], [10.284, 9.016, 6.057], [8.441, 7.936, 7.556], [7.032, 4.332, 11.798], [10.32, 2.583, 12.779], [6.064, 0.06, 6.5], [7.864, 3.404, 6.08], [1.165, 8.214, 6.486], [2.559, 4.74, 5.332], [1.379, 4.453, 7.835], [7.438, 10.208, 9.852], [9.667, 6.254, 14.627], [1.242, 4.994, 6.284], [0.971, 6.608, 6.315], [2.812, 7.113, 9.601], [9.922, 1.315, 11.842], [8.626, 0.708, 9.239], [5.587, 1.519, 10.401], [6.941, 4.156, 10.162], [9.262, 3.897, 6.744], [3.867, 6.323, 8.573], [2.076, 7.639, 13.209], [5.434, 0.229, 8.0], [4.122, 8.143, 6.185], [0.239, 6.306, 11.823], [6.134, 4.733, 8.873], [9.126, 5.378, 7.386], [7.634, 10.082, 6.343], [3.843, 5.244, 7.379], [8.665, 10.814, 20.39], [5.171, 8.264, 22.772], [5.17, 0.488, 22.578], [2.251, 0.52, 16.863], [8.67, 8.264, 22.77], [6.922, 5.778, 24.533], [5.201, 5.87, 20.448], [9.224, 8.802, 15.618], [8.673, 0.487, 22.578], [-0.08, 3.337, 24.583], [8.671, 4.485, 24.16], [8.645, 5.486, 20.46], [-0.111, 2.92, 19.243], [3.42, 5.778, 24.533], [8.669, 3.013, 22.77], [8.33, 9.484, 13.941], [3.42, 8.586, 24.585], [6.92, 3.336, 24.588], [-0.126, 8.153, 19.03], [1.282, 9.146, 17.754], [6.649, 8.445, 17.203], [8.672, 9.734, 24.162], [-0.079, 8.586, 24.584], [-0.078, 0.529, 24.535], [-0.063, 1.663, 20.904], [1.665, 5.623, 20.421], [6.998, 6.946, 20.917], [3.752, 9.59, 17.194], [8.772, 4.159, 18.939], [1.673, 7.159, 19.196], [-0.178, 6.878, 20.812], [-0.08, 5.779, 24.533], [1.671, 4.484, 24.159], [5.101, 0.429, 20.49], [6.767, 9.698, 20.496], [6.895, 1.673, 20.866], [6.92, 0.527, 24.535], [8.79, 1.627, 18.882], [3.487, 4.878, 19.432], [8.672, 5.738, 22.575], [5.483, 1.056, 18.642], [1.672, 0.487, 22.578], [5.171, 5.738, 22.577], [5.171, 3.013, 22.772], [7.16, 0.281, 14.799], [5.171, 4.485, 24.16], [6.92, 7.149, 23.059], [3.444, 1.629, 20.96], [3.382, 6.692, 21.069], [0.045, 4.31, 20.738], [1.671, 3.013, 22.77], [6.76, 4.487, 20.538], [3.421, 3.337, 24.586], [3.42, 1.898, 23.061], [1.75, 10.947, 20.445], [6.921, 8.586, 24.587], [1.67, 5.738, 22.576], [1.671, 9.734, 24.16], [6.453, 2.445, 16.483], [3.368, 9.737, 20.003], [-0.08, 7.148, 23.059], [5.172, 9.735, 24.162], [-0.081, 1.898, 23.06], [1.67, 8.265, 22.768], [3.421, 0.528, 24.536], [5.651, 5.139, 18.252], [0.986, 4.546, 18.389], [3.271, 8.21, 18.537], [4.952, 1.739, 13.006], [6.92, 1.899, 23.061], [3.42, 7.149, 23.059], [7.047, 8.201, 19.185], [8.938, 10.805, 12.549], [7.273, 4.892, 15.044], [5.758, 5.01, 12.472], [5.622, 3.259, 14.477], [9.274, 4.158, 14.172], [7.903, 6.877, 15.996], [3.235, 1.576, 11.159], [0.822, 8.036, 15.293], [8.708, 9.407, 18.914], [2.277, 1.439, 13.616], [7.085, 7.94, 14.113], [0.177, 9.645, 20.403], [6.84, 3.018, 18.716], [5.773, 10.652, 16.5], [7.442, 3.15, 12.853], [3.553, 6.585, 17.292], [4.668, 9.858, 11.821], [4.752, 7.451, 12.52], [-0.073, 6.711, 17.131], [9.683, 4.167, 16.439], [1.441, 10.172, 15.29], [1.537, 5.095, 15.836]]}, "run_times": ["melt and quench of 2 cells with the learned potential PET-MAD, 64 runs (166 atoms): 2,287 to 4,981 s each on 4 vCPUs (AMD EPYC, Intel Xeon).", "r²SCAN relaxation, 128 runs (166 atoms): 161 to 1,592 s each on 16 vCPUs (AMD EPYC, Intel Xeon).", "HSE06 single point, 4 runs (166 atoms): 442 to 631 s each on 16 vCPUs (AMD EPYC)."]}